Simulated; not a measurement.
{"formula": "Ca6Pt5Au", "space_group": "Immm", "property": "plasma frequency and Fermi velocity", "method": {"name": "r²SCAN", "program": "The DFT code and BoltzTraP2 26.3.1", "known_error": "In our tests on 28 metals, its plasma frequencies missed the measured ones by 13% in the median and were mostly too high, most of all in the magnets Fe and FeSn, at 1.7 and 2.6 times the measured."}, "notes": ["BoltzTraP2 interpolated the bands from 2428 irreducible k-points. The sums over the Fermi surface are at 300 K, without spin–orbit coupling. The plasma frequency is Drude's, unscreened. All electrons are taken to have one mean free path λ, which isn't calculated. Correlations that make electrons heavier are left out."], "values": {"plasma_frequency_eV": 4.29, "rms_fermi_velocity_1e5_m_per_s": 9.68, "resistivity_times_mean_free_path_1e-16_ohm_m2": 26.9, "lowest_plasma_frequency_eV": 4.23, "highest_plasma_frequency_eV": 4.32, "resistivity_times_mean_free_path_along_best_axis_1e-16_ohm_m2": 25.9, "resistivity_times_mean_free_path_along_worst_axis_1e-16_ohm_m2": 28.1}, "structure": {"cell": {"a": 4.932, "b": 6.984, "c": 14.799}, "sites": [["Ca", "4g", 0, 0.2428, 0], ["Ca", "8l", 0, 0.2536, 0.33], ["Pt", "2b", 0, 0.5, 0.5], ["Pt", "4i", 0, 0, 0.1663], ["Pt", "4j", 0.5, 0, 0.3366], ["Au", "2c", 0.5, 0.5, 0]], "relaxed_in": "r²SCAN", "starting_structure": "a calculated one from the Alexandria database"}, "ground_state": {"method": "r²SCAN", "program": "dft", "energy_above_hull_meV_per_atom": 31, "magnetic_order": "none"}, "notes_on_the_results": {"notes": ["The plasma frequency is 4.32 eV along b, 4.31 along a and 4.23 along c, with a root mean square of 4.29. On their own k-mesh, these sums have 0.16 states per eV and atom at the Fermi level.", "The resistivity times λ is 25.9 × 10⁻¹⁶ Ω m² along b, 26.9 along a and 28.1 along c, with a harmonic mean of 26.9."]}, "run_times": {"this_property": ["r²SCAN single point with band energies, 11 runs (12 atoms, 200 k-points): from 14 s (bands at 65 k-points) to 38 s (bands at 810 k-points) on 16 vCPUs (AMD EPYC), summing to 5.3 min.", "BoltzTraP2, band interpolation and Boltzmann transport, 5 runs (12 atoms, 7 bands): from 12 s (65 irreducible k-points) to 50 s (2,428 irreducible k-points) on 4 vCPUs (AMD EPYC), summing to 1.8 min.", "Together these used 92 vCPU-minutes."]}}